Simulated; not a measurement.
{"formula": "Sc2RhIrGa4", "space_group": "Amm2", "property": "orbital make-up of the electronic states", "method": {"name": "r²SCAN, with Löwdin's projections of the states", "program": "our DFT code", "known_error": "In our tests on 61 crystals, our DFT code and VASP agreed within 0.05 eV on a centre and 1 point on a share nine times in ten, but another choice of orbitals often changes a share by 10 to 60% of itself, and typically moves a centre by 0.1 eV, or by 0.3 for an early metal's d and 0.7 for a metal's p."}, "notes": ["Our DFT code projects the states on free atoms' orbitals, made orthogonal by Löwdin's method, and our own script averages over energy, so counts and shares are approximate.", "A shell's centre is the mean energy of the middle 80% of its filled states, over all its element's atoms, and its marks are the means around their 10% and 90% points. Its count includes its share of the bonds, so a formally empty shell has one too.", "Energies are from the Fermi level, and states are counted down to −12 eV, or −17 for Sc 3d, Ga 4s and Ga 4p. A shell may have gaps between its marks, so its centre is a mean and needn't be a level. Weight in a distant band can pull a mark far out, and the centre too.", "Densities of states are of both spins, and are converged to about 5%, except beside narrow peaks and in dips. Those at the Fermi level are averaged over about 0.1 eV, so beside a steep edge they take in its tail.", "The rest of the states lies in shells that aren't named, such as most elements' outer s, or in no orbital, as between the atoms. Most metals' empty p shells aren't projected on, so their neighbours' counts and shares take in part of that weight.", "The d shell of Sc is wide enough to take in part of the neighbours' states, so its weight in the filled states and at the Fermi level can be too high.", "These states are calculated without spin–orbit coupling, which would split Ir 5d."], "structure": {"cell": {"a": 6.56, "b": 4.206, "c": 9.63}, "sites": [["Sc", "2a", 0, 0, 0], ["Sc", "2b", 0.5, 0, 0.1633], ["Rh", "2a", 0, 0, 0.2827], ["Ir", "2b", 0.5, 0, 0.8775], ["Ga", "4c", 0.1976, 0, 0.7133], ["Ga", "4c", 0.2992, 0, 0.4477]], "relaxed_in": "r²SCAN", "starting_structure": "a calculated one from the Open Quantum Materials Database"}, "values": {"filled_shells": {"Sc 3d": {"electrons_per_atom": 1.7, "centre_eV": -2.14, "lower_mark_eV": -6.0, "upper_mark_eV": -0.2}, "Rh 4d": {"electrons_per_atom": 8.4, "centre_eV": -2.65, "lower_mark_eV": -4.5, "upper_mark_eV": -1.1}, "Ir 5d": {"electrons_per_atom": 8.1, "centre_eV": -2.85, "lower_mark_eV": -4.8, "upper_mark_eV": -1.1}, "Ga 4s": {"electrons_per_atom": 1.1, "centre_eV": -6.98, "lower_mark_eV": -9.4, "upper_mark_eV": -2.5}, "Ga 4p": {"electrons_per_atom": 2.3, "centre_eV": -3.33, "lower_mark_eV": -7.5, "upper_mark_eV": -0.6}}, "states_at_the_fermi_level_per_eV_per_atom": 0.56, "mean_states_per_eV_per_atom_in_ranges_from_the_fermi_level": {"−1.5 to 0 eV": 0.58, "−0.3 to 0 eV": 0.59, "0 to 0.3 eV": 0.55, "0 to 1.5 eV": 0.35}, "shares_at_the_fermi_level_percent": {"Sc 3d": 36, "Ga 4p": 33, "Ir 5d": 11, "Rh 4d": 11, "Ga 4s": 3, "the rest": 6}, "states_at_the_fermi_level_per_eV_per_atom_of_its_element": {"Sc 3d": 0.81, "Rh 4d": 0.47, "Ir 5d": 0.51, "Ga 4s": 0.035, "Ga 4p": 0.37}}, "ground_state": {"method": "r²SCAN", "program": "our DFT code", "energy_above_hull_meV_per_atom": 34, "magnetic_order": "none"}, "notes_on_the_results": {"notes": ["Within 1.5 eV of the Fermi level the density of states, per eV and atom and averaged over about 0.1 eV, is highest (0.71) at −0.80 eV. Within 1.5 eV of the Fermi level it is lowest (0.18) at +1.05 eV."]}, "run_times": {"this_property": ["Our DFT code, r²SCAN single point with density of states (8 atoms, 486 k-points, 2,890-point k-mesh for the density of states): 53 s on 16 vCPUs (AMD EPYC)."]}}